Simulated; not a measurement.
{"formula": "Y2NbRu5Si2", "space_group": "P4/mbm", "property": "relaxed structure and formation energy", "method": {"name": "r²SCAN", "program": "dft", "known_error": "On alloys and other crystals with few anions or none in our tests, it missed measured formation enthalpies by 0.05 eV per atom and volumes by 1.5% on average. Its competing phases and elements may have used any of our builds. Put on one zero, their energies agreed within 0.13 meV per atom in nine of ten, but about one magnetic run in fifty ended in another state."}, "notes": ["A learned potential took the relaxation's first steps, and DFT finished it. No distortion of lower symmetry was looked for, except any that an order of spins or orbitals brings, so the crystal may be unstable against one.", "The hull is built from a list of measured and predicted phases of these elements, in the same method. Most of those were relaxed by a learned potential and then loosely by DFT, which in a few left the potential's cell as it was.", "In our tests the cohesive energies of 22 transition metals missed by 0.4 eV per atom on average, and a compound carries its elements' errors in proportion.", "The states at the Fermi level are averaged over about 0.1 eV.", "A label such as Ru1 counts that element's sites, in the structure's order.", "Our list of phases has no other structure of this formula, so none was compared."], "values": {"formation_energy_eV_per_atom": -0.698, "energy_above_hull_meV_per_atom": 0, "cohesive_energy_eV_per_atom": 6.25, "band_gap_eV": 0.0, "states_at_fermi_level_per_eV_per_atom": 0.28, "unenhanced_sommerfeld_coefficient_mJ_per_K2_per_mol_of_atoms": 0.67, "density_g_per_cm3": 8.55, "volume_Å3_per_atom": 16.16, "magnetic_order": "none", "dimensions_of_bonding": 3, "is_polar": false, "nearest_neighbours_Å": {"Ru–Si": 2.38, "Nb–Ru": 2.72, "Y–Si": 2.85}, "neighbours": {"Y": "3 Si (1 at 2.85 and 2 at 3.04 Å), 10 Ru (2 at 2.94, 4 at 3.07 and 4 at 3.14 Å) and 2 Y at 3.22 Å", "Nb": "8 Ru at 2.72 Å and 2 Nb at 3.22 Å", "Ru1": "4 Si at 2.40 Å, 4 Y at 2.94 Å and 4 Ru at 3.00 Å", "Ru2": "2 Si at 2.38 Å (85° apart), 2 Nb at 2.72 Å, 6 Ru at 3.00 to 3.22 Å and 4 Y (2 at 3.07 and 2 at 3.14 Å)", "Si": "6 Ru (4 at 2.38 and 2 at 2.40 Å) and 3 Y (1 at 2.85 and 2 at 3.04 Å)"}, "shortest_distances_of_other_pairs_Å": {"Si–Si": 3.22, "Y–Nb": 3.71, "Nb–Si": 3.96}, "lowest_mixture_of_other_formulas": [{"formula": "YRu2Si2", "space_group": "I4/mmm", "share_of_atoms": 0.5, "formation_energy_eV_per_atom": -0.97, "structure_is_from": "the Materials Project"}, {"formula": "YRu2", "space_group": "P6_3/mmc", "share_of_atoms": 0.18, "formation_energy_eV_per_atom": -0.314, "structure_is_from": "the Materials Project"}, {"formula": "Nb3Ru5", "space_group": "Pbam", "share_of_atoms": 0.16, "formation_energy_eV_per_atom": -0.292, "structure_is_from": "our own calculations"}, {"formula": "YNbRu2", "space_group": "P4/mmm", "share_of_atoms": 0.16, "formation_energy_eV_per_atom": -0.375, "structure_is_from": "OQMD"}], "energy_above_that_mixture_meV_per_atom": -50}, "structure": {"cell": {"a": 10.021, "c": 3.218}, "sites": [["Y", "4g", 0.1734, 0.6734, 0], ["Nb", "2a", 0, 0, 0], ["Ru", "2c", 0, 0.5, 0.5], ["Ru", "8j", 0.0679, 0.2084, 0.5], ["Si", "4g", 0.3742, 0.8742, 0]], "relaxed_in": "r²SCAN", "before_relaxation": {"source": "a calculated one from the Alexandria database", "space_group": "P4/mbm", "cell": {"a": 10.083, "c": 3.238}, "sites": [["Y", "4g", 0.1735, 0.6735, 0], ["Nb", "2a", 0, 0, 0], ["Ru", "2c", 0, 0.5, 0.5], ["Ru", "8j", 0.0673, 0.2081, 0.5], ["Si", "4g", 0.3741, 0.8741, 0]]}}, "notes_on_the_results": {"notes": ["The formation energy is relative to hcp Y (ferromagnetic in r²SCAN, unlike the real metal; the moments lower that metal by about 40 meV per Y atom), bcc Nb, hcp Ru and diamond Si.", "The relaxed crystal is itself among the listed phases, one from Alexandria.", "No lower state came from starting with parallel spins.", "Its electrons could fill whole bands, but these overlap the next by at least 1.47 eV."]}, "run_times": {"relaxation_and_ground_state": ["The learned potential PET-MAD, first guess at the structure, which DFT may not use (20 atoms): 14 s on 4 vCPUs (Intel Xeon).", "r²SCAN single point, 4 runs (20 atoms): from 10 s (108 k-points, light settings) to 28 s (32 k-points, spin-polarised) on 4 vCPUs, summing to 79 s.", "r²SCAN single point (20 atoms, 288 k-points): 20 s on 16 vCPUs (Intel Xeon).", "r²SCAN relaxation (20 atoms, 112 k-points, 5 steps): 19 s on 16 vCPUs (Intel Xeon).", "r²SCAN single point with band energies (20 atoms, 144 k-points, bands at 84 k-points): 24 s on 16 vCPUs (Intel Xeon).", "Together these used 23 vCPU-minutes."]}}